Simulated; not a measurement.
{"formula": "Ti9O17", "space_group": "P-1", "property": "a calculation that gave no result", "of": {"calculation": "a slab", "settings": {"faces": 3, "most_electrons": 3000, "hybrid_electrons": 1200, "states": true, "thickness": 12, "hybrid": true}, "face": "(0 1 -2)", "cut": "1 of 2"}, "method": {"name": "a slab, for the crystal as relaxed in r²SCAN+U (U = 1.4 eV on Ti)", "program": "dft"}, "notes": ["The remaining notes are on the crystal's structure and ground state.", "r²SCAN+U can choose the wrong magnetic order, or give one to a crystal that really has none.", "A U can give moments to a compound with one d electron that really has none, as it does the metal SrVO₃, and VO₂, whose ions really pair."], "structure": {"cell": {"a": 5.552, "b": 7.138, "c": 14.78, "alpha": 96.51, "beta": 90.69, "gamma": 108.36}, "sites": [["Ti", "1a", 0, 0, 0], ["Ti", "1c", 0, 0.5, 0], ["Ti", "2i", 0.1576, 0.399, 0.7749], ["Ti", "2i", 0.1652, 0.9017, 0.7738], ["Ti", "2i", 0.252, 0.4093, 0.3385], ["Ti", "2i", 0.2609, 0.9103, 0.3436], ["Ti", "2i", 0.2964, 0.3107, 0.5418], ["Ti", "2i", 0.3032, 0.8104, 0.5451], ["Ti", "2i", 0.4192, 0.8027, 0.1174], ["Ti", "2i", 0.4274, 0.3, 0.1101], ["O", "2i", 0.0384, 0.8224, 0.4543], ["O", "2i", 0.0416, 0.1144, 0.7281], ["O", "2i", 0.0503, 0.6304, 0.1252], ["O", "2i", 0.0944, 0.7578, 0.6432], ["O", "2i", 0.1294, 0.2881, 0.0368], ["O", "2i", 0.1412, 0.6156, 0.3065], ["O", "2i", 0.1985, 0.2629, 0.2241], ["O", "2i", 0.2111, 0.0278, 0.8933], ["O", "2i", 0.2851, 0.686, 0.8049], ["O", "2i", 0.2948, 0.0157, 0.0788], ["O", "2i", 0.2924, 0.5317, 0.4772], ["O", "2i", 0.3481, 0.1882, 0.4051], ["O", "2i", 0.351, 0.6625, 0.987], ["O", "2i", 0.384, 0.449, 0.658], ["O", "2i", 0.4663, 0.1131, 0.5694], ["O", "2i", 0.4576, 0.413, 0.8439], ["O", "2i", 0.4885, 0.9487, 0.2495]], "relaxed_in": "r²SCAN+U (U = 1.4 eV on Ti)", "starting_structure": "a measured one from the Crystallography Open Database"}, "ground_state": {"method": "r²SCAN+U", "program": "dft", "energy_above_hull_meV_per_atom": 5, "magnetic_order": "antiferromagnetic"}, "notes_on_the_results": {"notes": ["The slab of (0 1 -2) gave no values. A run needed more time or memory than it was given."]}, "run_times": {"this_calculation": ["The learned potential PET-OMat, first guess at the structure, which DFT may not use (52 atoms): 18 s on 4 vCPUs (AMD EPYC).", "The learned potential PET-OMat, screening and relaxations of candidate slabs, 5 runs: from 7 s (at most 96 atoms) to 12 min (at most 200 atoms, 11 faces) on 16 vCPUs, summing to 18 min.", "r²SCAN+U single point, with its SCF unconverged, 3 runs (spin-polarised, cell with vacuum): from 2.5 h (156 atoms, 12 k-points) to 6.0 h (260 atoms, 8 k-points) on 32 vCPUs, summing to 12 h.", "r²SCAN+U single point, out of memory, 3 runs (spin-polarised, cell with vacuum): from 21 s to 97 s (both of those: 260 atoms, 8 k-points) on 32 vCPUs, summing to 2.6 min.", "r²SCAN+U single point, unfinished (260 atoms, 8 k-points, spin-polarised, cell with vacuum): 51 min on 32 vCPUs (AMD EPYC).", "r²SCAN+U single point, 10 runs (spin-polarised): from 39 s (52 atoms, 9 k-points, cell with vacuum) to 9.7 min (104 atoms, 24 k-points, cell with vacuum) on 16 vCPUs (AMD EPYC), summing to 43 min.", "r²SCAN+U single point, 2 runs (156 atoms, spin-polarised, cell with vacuum): 18 min (12 k-points) and 2.6 h (30 k-points) on 32 vCPUs.", "r²SCAN+U relaxation in a fixed cell, 5 runs (spin-polarised): from 6.2 min (52 atoms, 16 k-points, cell with vacuum, 8 steps) to 9.3 min (52 atoms, 16 k-points, cell with vacuum, 14 steps) on 16 vCPUs (AMD EPYC), summing to 39 min.", "r²SCAN+U single point with band energies, 3 runs (spin-polarised): from 35 s (52 atoms, 18 k-points, bands at 1 k-point) to 7.8 min (104 atoms, 24 k-points, bands at 29 k-points, cell with vacuum) on 16 vCPUs (AMD EPYC), summing to 9.4 min.", "HSE06 single point with band energies (52 atoms, 18 k-points, bands at 5 k-points, spin-polarised): 3.6 min on 32 vCPUs (AMD EPYC).", "HSE06 single point (52 atoms, 9 k-points, spin-polarised, cell with vacuum): 42 min on 16 vCPUs (AMD EPYC).", "Together these used 560 vCPU-hours."]}}